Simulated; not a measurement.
{"title": "On MgCl₂(10-14), one Mg atom takes 2 NH₃", "sort": "ligand addition", "process": "A model of a step in thermal atomic layer etching. Materials and reagents are varied systematically, so this pair needn't be a known or workable etch.", "surface": "MgCl₂(10-14). The reacting atom is one of the top Mg atoms, chosen for its low coordination. It starts with 5 Cl as neighbours, of which no Cl is terminal.", "notation": "Each energy is that of its equation's right side less the left, so it's negative where energy is released. What isn't in square brackets is a gas.", "series": [{"series": "On chlorides, heavier halides and chlorinated surfaces, a metal atom takes 2 NH₃", "what_changes": "the surface", "here": "MgCl₂(10-14)"}, {"series": "On the (10-14) face of a dichloride of the CdCl₂ type, a metal atom takes 2 NH₃", "what_changes": "the compound", "here": "MgCl₂"}, {"series": "On MgCl₂(10-14), one Mg atom takes 2 of a neutral base", "what_changes": "the ligand", "here": "NH₃"}, {"series": "On MgCl₂(10-14), one Mg atom takes one NH₃ after another", "what_changes": "their number", "here": 2}], "method": {"slab": "The slab was cut from the crystal, at r²SCAN+rVV10's lattice, as a stoichiometric and nonpolar one whose ending the learned potential PET-MAD chose. Both its sides were relaxed in r²SCAN+rVV10 before its lowest atoms were held. For this record DFT relaxed all but the 18 held atoms of the slab's 72 (Mg₂₄Cl₄₈), in a periodic cell of 13.03 by 13.03 Å at 113° (1.56 nm²) that is 27.5 Å high.", "dft": "Plane-wave PAW DFT in our DFT code, with a cutoff of 570 eV (around which the plane waves fade out), the Γ point alone, Gaussian smearing of 0.02 eV and a dipole correction. Each gas is one molecule in a box, at the same cutoff. Structures were converged on r²SCAN+rVV10's own forces, to 0.03 eV/Å unless a doubt says otherwise, by our optimiser, in which a learned potential only chooses the next point. Each energy is then a single point with a search for lower electronic states, magnetic ones included. The values in HSE06-D3(BJ), rev-vdW-DF2, RPBE and ωB97M-V are such single points on r²SCAN+rVV10's structures, and not those methods' own minima or saddles. RPBE has no dispersion term, so can put a state that dispersion binds, as it does a large adsorbed molecule, far too high.", "search": "Each changed surface was searched with the potential PET-MAD-S 1.6, learned from r²SCAN without spin, with D3(BJ) added, in 144 to 480 relaxations from random starts, short hot dynamics, ligands placed anew and hops of anions. Only forms in which every ligand is whole and bonded to the reacting atom, and no other metal atom has moved by over 1.6 Å, were counted. Those counts include a deeper search, from new starts and with more moves of anions, for the surface with 2 NH₃ on its Mg atom and the surface without its Mg atom and 2 Cl. The vacancy was also searched without the limit on moves, which gained 0.1 eV at most. Molecules' shapes and spins were searched with the learned potential OrbMol-v2. DFT relaxed the lowest one or few of each, and its own lowest is given. A lower form may exist.", "crystal": "The bulk crystal is MgCl₂ in the space group R-3m, relaxed in r²SCAN+rVV10, with a 7×7×7 mesh of k-points."}, "known_errors": ["This sort of step hasn't been checked against measurements on surfaces.", "A search with twice the effort and another seed led DFT to a form of one of the changed surfaces over 0.1 eV lower in 11 of 46 repeated cases (by up to 1.33 eV). Those repeats were made without any deeper search. On halides, slabs with 1.5 to 2.1 times the atoms changed 12 cases' energies by 0.076 eV on average (2.1% of their mean size), and by at most 0.22. VASP, on the same structures and where it found the same total moments, changed 26 cases' energies by 0.035 eV on average (1.3% of their mean size), and by at most 0.18. A finer k-mesh changed 24 cases' energies by 0.007 eV on average (0.2% of their mean size), and by at most 0.08.", "With two or more ligands on the atom, one search alone can miss a far lower form. ", "Molecules and crystals passed our check of the changes between like cases, against measured or tabulated enthalpies, which include the vibrations that these energies lack. r²SCAN+rVV10's mean errors, with their shares of the enthalpies' mean size, were 0.17 eV (5%) for 19 sublimations of halides, 0.10 eV (9%) for 13 gaseous dimers and adducts, 0.31 eV (33%) for 9 gas reactions that each exchange two to four F for Cl (half of it from InF₃ alone) and 0.33 eV (35%) for 4 reactions that form gaseous acetylacetonates. In the first two groups its values mostly lie above the enthalpies. On r²SCAN+rVV10's structures the four shares were 4, 8, 50 and 52% in HSE06-D3(BJ); 11, 10, 39 and 46% in rev-vdW-DF2; 43, 42, 41 and 53% in RPBE; 4, 5, 35 and 24% in ωB97M-V.", "Energies are electronic ones, extrapolated to no smearing, with no zero-point, thermal or entropy terms and no spin–orbit coupling. They hold for this slab and coverage, and the slab's size wasn't varied for this case.", "These are differences between minima. No barrier was calculated, nor any decomposition of the ligands, and each gas is the one written molecule, though some would condense or form larger ones."], "values": [{"quantity": "energy to take up the last ligand", "definition": "[the surface with 1 NH₃ on its Mg atom] + NH₃ → [the surface with 2 NH₃ on its Mg atom]", "eV": {"r²SCAN+rVV10": -0.74, "HSE06-D3(BJ)": -0.73, "rev-vdW-DF2": -0.66, "RPBE": -0.26, "ωB97M-V": -0.71}, "agreement": "The 4 methods with dispersion agree on the sign, and span 0.08 eV, or 11% of r²SCAN+rVV10's value. RPBE, without dispersion, has the same sign as r²SCAN+rVV10."}, {"quantity": "energy for the atom to leave with its ligands", "definition": "[the surface with 2 NH₃ on its Mg atom] → [the surface without its Mg atom and 2 Cl] + MgCl₂(NH₃)₂", "eV": {"r²SCAN+rVV10": 2.83, "HSE06-D3(BJ)": 2.94, "rev-vdW-DF2": 2.56, "RPBE": 1.09, "ωB97M-V": 2.89}, "agreement": "The 4 methods with dispersion agree on the sign, and span 0.38 eV, or 13% of r²SCAN+rVV10's value. RPBE, without dispersion, has the same sign as r²SCAN+rVV10."}, {"quantity": "energy for the atom to leave as its plain halide", "definition": "[the starting surface] → [the surface without its Mg atom and 2 Cl] + MgCl₂", "eV": {"r²SCAN+rVV10": 3.39, "HSE06-D3(BJ)": 3.48, "rev-vdW-DF2": 3.07, "RPBE": 1.98, "ωB97M-V": 3.39}, "agreement": "The 4 methods with dispersion agree on the sign, and span 0.41 eV, or 12% of r²SCAN+rVV10's value. RPBE, without dispersion, has the same sign as r²SCAN+rVV10."}, {"quantity": "energy of the whole removal from this site", "definition": "[the starting surface] + 2 NH₃ → [the surface without its Mg atom and 2 Cl] + MgCl₂(NH₃)₂", "eV": {"r²SCAN+rVV10": 0.94, "HSE06-D3(BJ)": 1.09, "rev-vdW-DF2": 0.85, "RPBE": 0.1, "ωB97M-V": 1.03}, "agreement": "The 4 methods with dispersion agree on the sign, and span 0.24 eV, or 26% of r²SCAN+rVV10's value. RPBE, without dispersion, has the same sign as r²SCAN+rVV10."}, {"quantity": "energy of the whole removal from the bulk crystal", "definition": "[one Mg atom's share of the bulk crystal] + 2 NH₃ → MgCl₂(NH₃)₂", "eV": {"r²SCAN+rVV10": 0.26, "HSE06-D3(BJ)": 0.4, "rev-vdW-DF2": 0.2, "RPBE": -0.35, "ωB97M-V": 0.34}, "agreement": "The 4 methods with dispersion agree on the sign, and span 0.20 eV, or 77% of r²SCAN+rVV10's value. RPBE, without dispersion, has the opposite sign to r²SCAN+rVV10."}], "notes": ["In the search for the surface with 2 NH₃ on its Mg atom, the learned potential met a form 0.14 eV below its own lowest, in which a ligand was no longer bonded to the reacting atom, and which DFT didn't calculate. That form was passed over, so the state may be metastable.", "With 2 NH₃, 1 of the surface's own Cl has gone to a new site, and that state's energy includes this, on which the methods can differ much."], "states": {"about": "All of these are r²SCAN+rVV10's, unless a key names another method. An atom's number is its place in the cell, and a bonded neighbour is any atom within about 1.3 times the sum of the covalent radii. A slab's gap and edges are those of the whole thin slab at its k-points, surface states and underside included, so they aren't the material's own. Where a molecule has no bound empty level, its LUMO is a state of its box. The dipole is the whole cell's, and is positive where its positive end is on top. Numbers differ from state to state. Positions are those of the reacting atom, its ligands and their bonded neighbours, or of the atoms around a vacancy, with the vacuum along +z.", "each": [{"state": "the starting surface", "formula": "Mg₂₄Cl₄₈", "bonded_neighbours_Å": {"Mg24": "Cl66 2.39, Cl61 2.39, Cl48 2.44, Cl58 2.56, Cl59 2.56"}, "bonds_that_tie_it_to_the_surface_Å": {"Mg24": [2.39, 2.39, 2.44, 2.56, 2.56]}, "bader_charges_e": {"Mg24": 1.74}, "gap_eV": {"r²SCAN+rVV10": 6.11, "HSE06-D3(BJ)": 6.69}, "band_edges_from_the_vacuum_eV": {"r²SCAN+rVV10": {"highest_filled": -7.84, "lowest_empty": -1.73}, "HSE06-D3(BJ)": {"highest_filled": -8.43, "lowest_empty": -1.74}}, "dipole_e_Å": 0.01, "positions_Å": "Mg24 9.83 1.74 13.87; Cl48 9.98 1.96 11.45; Cl58 9.31 4.24 13.98; Cl59 12.34 2.24 13.98; Cl61 10.53 -0.49 14.39; Cl66 7.51 1.51 14.39"}, {"state": "the surface with 1 NH₃ on its Mg atom", "formula": "Mg₂₄NH₃Cl₄₈", "bonded_neighbours_Å": {"Mg24": "N73 2.15, Cl66 2.44, Cl61 2.44, Cl48 2.54, Cl58 2.63, Cl59 2.63"}, "bonds_that_tie_it_to_the_surface_Å": {"Mg24": [2.44, 2.44, 2.54, 2.63, 2.63]}, "ligands'_bonds_to_metal_atoms_Å": ["NH₃: N73–Mg24 2.15"], "rise_from_its_starting_place_Å": 0.28, "bader_charges_e": {"Mg24": 1.74, "N73": -1.18, "sum over the ligands": 0.03}, "gap_eV": {"r²SCAN+rVV10": 6.06, "HSE06-D3(BJ)": 6.61}, "dipole_e_Å": 0.56}, {"state": "the surface with 2 NH₃ on its Mg atom", "formula": "Mg₂₄N₂H₆Cl₄₈", "other_starts_relaxed_by_dft_lie_higher_by_eV": [0.0, 0.21, 0.21], "bonded_neighbours_Å": {"Mg24": "N77 2.13, N73 2.16, Cl61 2.46, Cl48 2.58, Cl59 2.60, Cl58 2.61"}, "bonds_that_tie_it_to_the_surface_Å": {"Mg24": [2.46, 2.58, 2.6, 2.61]}, "ligands'_bonds_to_metal_atoms_Å": ["NH₃: N73–Mg24 2.16", "NH₃: N77–Mg24 2.13"], "rise_from_its_starting_place_Å": 0.3, "bader_charges_e": {"Mg24": 1.74, "N73": -1.23, "N77": -1.22, "sum over the ligands": 0.0}, "gap_eV": {"r²SCAN+rVV10": 5.33, "HSE06-D3(BJ)": 5.96}, "band_edges_from_the_vacuum_eV": {"r²SCAN+rVV10": {"highest_filled": -7.01, "lowest_empty": -1.67}, "HSE06-D3(BJ)": {"highest_filled": -7.64, "lowest_empty": -1.67}}, "dipole_e_Å": 0.05, "positions_Å": "Mg24 9.93 1.72 14.16; Cl48 10.01 1.95 11.60; Cl58 9.32 4.26 14.02; Cl59 12.48 2.19 13.99; Cl61 10.64 -0.62 14.34; N73 7.88 1.07 14.06; H74 7.32 1.39 14.86; H75 7.86 0.05 14.08; H76 7.36 1.31 13.22; N77 10.05 2.09 16.26; H78 10.21 1.27 16.82; H79 9.17 2.52 16.58; H80 10.79 2.75 16.48"}, {"state": "NH₃", "formula": "NH₃", "bader_charges_e": {"N1": -1.05}}, {"state": "the surface without its Mg atom and 2 Cl", "formula": "Mg₂₃Cl₄₆", "bonded_neighbours_Å": {"Cl46": "Mg20 2.39, Mg17 2.39", "Cl63": "Mg23 2.30, Mg17 2.50", "Cl57": "Mg15 2.29, Mg20 2.50", "Mg17": "Cl46 2.39, Cl63 2.50, Cl49 2.51, Cl56 2.58, Cl44 2.59, Cl32 2.61", "Mg23": "Cl63 2.30, Cl62 2.34, Cl56 2.39, Cl54 2.40", "Mg15": "Cl57 2.29, Cl59 2.34, Cl47 2.39, Cl58 2.40", "Cl56": "Mg23 2.39, Mg14 2.50, Mg17 2.58", "Mg14": "Cl44 2.46, Cl31 2.47, Cl40 2.47, Cl56 2.50, Cl41 2.53, Cl54 2.54"}, "gap_eV": {"r²SCAN+rVV10": 5.61, "HSE06-D3(BJ)": 6.21}, "dipole_e_Å": 0.23, "positions_Å": "Mg14 6.40 6.47 11.41; Mg15 13.34 -0.01 13.90; Mg17 9.42 4.27 11.63; Mg23 6.79 4.21 13.86; Cl46 9.98 1.95 11.47; Cl56 6.86 4.01 11.48; Cl57 12.39 2.07 14.11; Cl63 9.07 4.16 14.10"}, {"state": "MgCl₂(NH₃)₂", "formula": "MgN₂H₆Cl₂", "bonded_neighbours_Å": {"Mg1": "N4 2.15, N8 2.15, Cl2 2.26, Cl3 2.26"}, "bader_charges_e": {"Mg1": 1.72, "Cl2": -0.88, "Cl3": -0.88, "N4": -1.18, "N8": -1.18}, "homo_lumo_gap_eV": {"r²SCAN+rVV10": 5.44, "HSE06-D3(BJ)": 5.74}, "positions_Å": "Mg1 7.88 9.04 8.38; Cl2 6.26 8.89 6.81; Cl3 8.62 10.54 9.89; N4 9.66 8.71 7.21; H5 9.42 8.96 6.26; H6 10.09 7.79 7.17; H7 10.36 9.36 7.54; N8 7.39 7.36 9.64; H9 7.37 7.70 10.60; H10 7.95 6.52 9.64; H11 6.44 7.08 9.40"}, {"state": "MgCl₂", "formula": "MgCl₂", "bonded_neighbours_Å": {"Mg1": "Cl3 2.17, Cl2 2.17"}, "bader_charges_e": {"Mg1": 1.7, "Cl3": -0.85}}]}, "run_times": ["r²SCAN+rVV10 relaxation in our DFT code, with the learned potential PET-MAD choosing the steps, 8 runs (69 to 80 atoms): 32 to 92 s each on 16 vCPUs (AMD EPYC).", "r²SCAN+rVV10 single point in our DFT code, with a search for lower electronic states, 8 runs (69 to 80 atoms): 41 to 124 s each on 16 vCPUs (AMD EPYC, Intel Xeon).", "search for low forms with the learned potential PET-MAD and D3(BJ), 7 runs (69 to 80 atoms): 498 to 1,214 s each on 16 vCPUs (AMD EPYC, Intel Xeon).", "search for low forms with the learned potential PET-MAD and D3(BJ) (72 atoms): 711 s on 32 vCPUs (AMD EPYC).", "rev-vdW-DF2 single point in our DFT code, with a search for lower electronic states, 5 runs (69 to 80 atoms): 30 to 66 s each on 16 vCPUs (AMD EPYC, Intel Xeon).", "RPBE single point in our DFT code, with a search for lower electronic states, 5 runs (69 to 80 atoms): 20 to 25 s each on 16 vCPUs (AMD EPYC).", "HSE06-D3(BJ) single point in our DFT code, with a search for lower electronic states, 5 runs (69 to 80 atoms): 12 to 16 s each on one H200.", "ωB97M-V single point in our DFT code, with a search for lower electronic states, 5 runs (69 to 80 atoms): 26 to 31 s each on one H200.", "search for a molecule's low forms with the learned potential OrbMol-v2, 3 runs (3 to 11 atoms): 8 to 17 s each on 8 vCPUs (AMD EPYC, Intel Xeon).", "r²SCAN+rVV10 relaxation of a molecule in our DFT code, with the learned potential OrbMol-v2 choosing the steps, 3 runs (3 to 11 atoms): 14 to 53 s each on 16 vCPUs (AMD EPYC).", "r²SCAN+rVV10 single point of a molecule in our DFT code, with a search for lower electronic states, 3 runs (3 to 11 atoms): 36 to 58 s each on 8 vCPUs (AMD EPYC).", "rev-vdW-DF2 single point of a molecule in our DFT code, with a search for lower electronic states, 3 runs (3 to 11 atoms): 23 to 49 s each on 8 vCPUs (AMD EPYC, Intel Xeon).", "RPBE single point of a molecule in our DFT code, with a search for lower electronic states, 3 runs (3 to 11 atoms): 12 to 26 s each on 8 vCPUs (AMD EPYC, Intel Xeon).", "HSE06-D3(BJ) single point of a molecule in our DFT code, with a search for lower electronic states, 3 runs (3 to 11 atoms): 23 to 65 s each on 8 vCPUs (AMD EPYC, Intel Xeon).", "ωB97M-V single point of a molecule in our DFT code, with a search for lower electronic states, 2 runs (3 to 4 atoms): 52 to 68 s each on 8 vCPUs (AMD EPYC).", "a run of our DFT code that needed more memory (11 atoms): 43 s on 8 vCPUs (Intel Xeon).", "ωB97M-V single point of a molecule in our DFT code, with a search for lower electronic states (11 atoms): 22 s on one H200.", "r²SCAN+rVV10 single point of the bulk crystal in our DFT code, with a search for lower electronic states (3 atoms): 4 s on 16 vCPUs (AMD EPYC).", "rev-vdW-DF2 single point of the bulk crystal in our DFT code, with a search for lower electronic states (3 atoms): 4 s on 16 vCPUs (AMD EPYC).", "RPBE single point of the bulk crystal in our DFT code, with a search for lower electronic states (3 atoms): 4 s on 16 vCPUs (AMD EPYC).", "HSE06-D3(BJ) single point of the bulk crystal in our DFT code, with a search for lower electronic states (3 atoms): 69 s on 16 vCPUs (AMD EPYC).", "ωB97M-V single point of the bulk crystal in our DFT code, with a search for lower electronic states (3 atoms): 16 s on one H200."]}